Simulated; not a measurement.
{"formula": "BaMn(CO3)2", "space_group": "R-3", "property": "phonon spectrum", "method": {"name": "harmonic phonons by finite displacements in r²SCAN+U", "program": "Our DFT code for the forces and phonopy 4.13 for the interpolation, with our own scripts for the force constants and sums", "known_error": "In our tests of r²SCAN, 11 of 136 crystals with a measured structure had an imaginary mode, and in 7 crystals whose lowest mode was at 20i to 73i cm⁻¹, VASP's lay within 9 cm⁻¹ of it."}, "notes": ["The force constants are from frozen waves at 8 distinct wavevectors, on a superlattice that is at least 10 Å across.", "Its magnetic state has less symmetry than its space group, as has any distortion that comes with it, which can split modes, and where it makes two kinds of one named point, the softer is listed.", "The LO–TO splitting is from Born charges and ε∞ found by perturbation theory in our DFT code with PBEsol+U, on the crystal as relaxed in PBEsol+U, with a U of 3.9 eV on Mn, so the longitudinal modes and the highest frequency are less sure than the rest.", "The optical frequencies at Γ are without the shift of the longitudinal modes.", "The zone's boundary is listed only where a wave doubles the cell.", "The dispersion's lines are in the reciprocal axes of the conventional cell, and run from Γ up to the wave that doubles the primitive cell. A point with * is interpolated, which is least sure for the lowest branches, and can make a real mode imaginary. At ζ = 0 the longitudinal modes have their shift for that direction. The moments make some equivalent directions unlike. Each line is only one of those, and its indices don't say which.", "A negative frequency is an imaginary one.", "Wavevectors q are in the reciprocal axes of the conventional cell.", "The remaining notes are on the crystal's structure and ground state.", "In our tests on oxides of divalent Mn or Ni, the gap in r²SCAN with a U was mostly too narrow, by up to 1.8 eV.", "r²SCAN+U can choose the wrong magnetic order, or give one to a crystal that really has none."], "caution": "Some of these results are doubtful; see the notes after them.", "values": {"has_imaginary_modes": true, "most_imaginary_frequency_cm-1": -52, "most_imaginary_at": "Γ", "highest_frequency_cm-1": 1544, "optical_frequencies_at_gamma_cm-1": [-52, 90, 91, 94, 115, 116, 158, 159, 180, 252, 252, 258, 258, 260, 295, 692, 692, 693, 693, 853, 859, 1102, 1103, 1416, 1416, 1429, 1429], "highest_longitudinal_frequency_at_gamma_cm-1": 1544, "frequencies_at_zone_boundary_cm-1": {"q = (0, 1/2, 1)": [-44, 49, 60, 78, 87, 103, 130, 139, 170, 174, 183, 201, 219, 251, 260, 288, 292, 312, 688, 691, 694, 703, 855, 856, 1096, 1098, 1404, 1435, 1447, 1536], "q = (1/2, 0, 1/2)": [-39, -35, 70, 83, 114, 120, 126, 142, 159, 180, 183, 200, 212, 237, 260, 288, 292, 306, 686, 692, 696, 702, 854, 857, 1096, 1098, 1418, 1431, 1464, 1526], "q = (0, 0, 3/2)": [-17, 31, 31, 71, 71, 93, 98, 98, 113, 160, 181, 182, 222, 222, 280, 280, 297, 335, 692, 692, 693, 693, 859, 862, 1103, 1103, 1407, 1407, 1439, 1439]}, "dispersion_cm-1": {"(ζ, 0, 0)": {"ζ = 0": [-52, 0, 0, 0, 91, 94, 106, 115, 116, 158, 180, 180, 252, 252, 258, 260, 295, 328, 692, 693, 693, 693, 853, 859, 1102, 1103, 1416, 1429, 1429, 1544], "ζ = 3/4*": [-15, 37, 54, 67, 77, 104, 113, 139, 143, 164, 179, 195, 233, 240, 262, 279, 295, 314, 688, 692, 694, 697, 855, 859, 1098, 1099, 1411, 1436, 1445, 1495], "ζ = 3/2": [-44, 49, 60, 78, 87, 103, 130, 139, 170, 174, 183, 201, 219, 251, 260, 288, 292, 312, 688, 691, 694, 703, 855, 856, 1096, 1098, 1404, 1435, 1447, 1536]}, "(ζ, ζ, 0)": {"ζ = 0": [-52, 0, 0, 0, 91, 94, 106, 115, 116, 158, 180, 180, 252, 252, 258, 260, 295, 328, 692, 693, 693, 693, 853, 859, 1102, 1103, 1416, 1429, 1429, 1544], "ζ = 1/3*": [35, 42, 71, 81, 95, 116, 139, 163, 166, 174, 180, 187, 224, 231, 276, 280, 285, 308, 687, 692, 697, 699, 855, 855, 1096, 1096, 1428, 1432, 1459, 1518], "ζ = 1/2": [-44, 49, 60, 78, 87, 103, 130, 139, 170, 174, 183, 201, 219, 251, 260, 288, 292, 312, 688, 691, 694, 703, 855, 856, 1096, 1098, 1404, 1435, 1447, 1536]}, "(0, 0, ζ)": {"ζ = 0": [0, 0, 0, 49, 90, 91, 94, 115, 116, 158, 159, 189, 252, 252, 258, 258, 295, 337, 692, 692, 693, 693, 859, 861, 1103, 1103, 1416, 1416, 1429, 1429], "ζ = 3/4*": [27, 28, 28, 62, 77, 77, 104, 107, 107, 170, 171, 177, 233, 234, 273, 273, 296, 336, 692, 692, 693, 693, 859, 862, 1103, 1103, 1410, 1410, 1435, 1435], "ζ = 3/2": [-17, 31, 31, 71, 71, 93, 98, 98, 113, 160, 181, 182, 222, 222, 280, 280, 297, 335, 692, 692, 693, 693, 859, 862, 1103, 1103, 1407, 1407, 1439, 1439]}}, "density_of_states": {"bin_width_cm-1": 100, "percent_of_modes": [14, 23, 17, 4, 0, 0, 12, 1, 7, 0, 6, 1, 0, 0, 11, 3], "percent_imaginary": 2.6}, "mean_frequency_cm-1": null, "zero_point_energy_meV_per_atom": null, "vibrational_entropy_J_per_K_mol_atoms": null, "isochoric_heat_capacity_J_per_K_mol_atoms": null}, "structure": {"cell": {"a": 5.103, "c": 17.265}, "sites": [["Ba", "3a", 0, 0, 0], ["Mn", "3b", 0, 0, 0.5], ["C", "6c", 0, 0, 0.2417], ["O", "18f", 0.0484, 0.4738, 0.9103]], "relaxed_in": "r²SCAN+U (U = 1.7 eV on Mn)", "starting_structure": "a calculated one from the Open Quantum Materials Database"}, "ground_state": {"method": "r²SCAN+U", "program": "our DFT code", "energy_above_hull_meV_per_atom": 15, "magnetic_order": "antiferromagnetic"}, "notes_on_the_results": {"notes": ["There are imaginary modes at 8 of the 8 wavevectors that were calculated. The lowest calculated mode is 52i cm⁻¹ at Γ. It has 72% of its kinetic energy on O and 23% on Ba. O moves furthest. So the crystal would distort at 0 K, unless zero-point motion prevents it. Heat can make such a structure stable, which harmonic phonons can't show.", "The sums over the modes don't count as values, since they need every mode to be real. With every imaginary mode, which is 2.6% of all, taken as a real one of the same size, the sums over the zone give a mean frequency of 515 cm⁻¹, a zero-point energy of 95.8 meV per atom, and at 298 K an entropy of 22.8 and a heat capacity of 16.3 J/(K·mol of atoms). The lowest gap in the spectrum runs from 204 to 212 cm⁻¹.", "The forces are those of its calculated antiferromagnetic order at 0 K."]}, "run_times": {"this_property": ["Our DFT code, r²SCAN+U single point, 151 runs (spin-polarised): from 9 s (20 atoms, 48 k-points) to 39 s (40 atoms, 24 k-points) on 16 vCPUs, summing to 63 min.", "Our DFT code, PBEsol+U single point (20 atoms, 48 k-points, spin-polarised): 13 s on 4 vCPUs (AMD EPYC).", "Our DFT code, PBEsol+U single point (20 atoms, 162 k-points, spin-polarised): 19 s on 16 vCPUs (AMD EPYC).", "Our DFT code, PBEsol+U relaxation (20 atoms, 48 k-points, spin-polarised, 7 steps): 16 s on 16 vCPUs (AMD EPYC).", "Our DFT code, PBEsol+U single point with band energies, 2 runs (20 atoms, 162 k-points, spin-polarised): 19 s (bands at 15 k-points) and 35 s (bands at 139 k-points) on 16 vCPUs.", "Our DFT code, PBEsol+U DFPT permittivity and Born charges with their ground state (20 atoms, 48 k-points, further k-points of its own for the field's response, spin-polarised): 52 s on 16 vCPUs (AMD EPYC).", "phonopy, phonon spectrum and thermal properties from given force constants (10 atoms): 4 s on 4 vCPUs (AMD EPYC).", "phonopy, phonon density of states from given force constants (10 atoms): 3 s on 4 vCPUs (AMD EPYC).", "phonopy, phonon dispersion from given force constants (10 atoms): 2 s on 4 vCPUs (AMD EPYC).", "Together these used 18 vCPU-hours."]}}